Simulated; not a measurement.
{"formula": "Y3VO7", "space_group": "C222_1", "property": "dielectric response", "method": {"name": "r²SCAN perturbation theory, at 0 K", "program": "dft", "known_error": "In our tests against measurements, in r²SCAN, electronic permittivities over 5, in transition metals' compounds, were typically 16% too high (12 crystals)."}, "notes": ["The indices and the reflectance, at normal incidence, hold well below the gap and above the vibrations, and the polarisability is by Clausius and Mossotti's relation. A single permittivity is a mean over directions, and the single index and the reflectance follow from the mean electronic permittivity. The principal indices are listed lowest first, and the birefringence is their spread.", "Tensors have x along a and y in the plane of a and b, and a Born tensor is that of the atom at its site's listed position, with a row for each direction of the field. An element's sites are numbered in the structure's order.", "The listed frequencies are harmonic, at Γ and transverse, with each degenerate set given once, and a negative one is imaginary. Stability away from Γ wasn't calculated.", "The remaining notes are on the crystal's structure and ground state.", "The gap in r²SCAN is typically 20 to 30% too narrow, by our tests."], "structure": {"cell": {"a": 7.475, "b": 10.297, "c": 7.247}, "sites": [["Y", "4a", 0.05, 0, 0], ["Y", "8c", 0.2308, 0.2721, 0.7623], ["V", "4a", 0.5089, 0, 0], ["O", "4b", 0, 0.1292, 0.25], ["O", "4b", 0, 0.5578, 0.25], ["O", "4b", 0, 0.8596, 0.25], ["O", "8c", 0.164, 0.3763, 0.0478], ["O", "8c", 0.1975, 0.3767, 0.4792]], "relaxed_in": "r²SCAN", "starting_structure": "a guess, made by putting other elements into another crystal's structure, and relaxing or resizing it with learned potentials"}, "values": {"static_permittivity": null, "electronic_permittivity": 5.22, "ionic_permittivity": null, "refractive_index": 2.29, "principal_refractive_indices": [2.239, 2.279, 2.336], "birefringence": 0.097, "reflectance_below_the_gap": 0.153, "electronic_polarisability_Å3_per_formula_unit": 19.5, "static_permittivity_tensor": null, "electronic_permittivity_tensor": [[5.01, 0, 0], [0, 5.2, 0], [0, 0, 5.46]], "born_charges_e": [{"site": "Y1", "mean": 3.68, "tensor": [[3.85, 0, 0], [0, 3.31, 0.09], [0, 0.1, 3.87]]}, {"site": "Y2", "mean": 4.11, "tensor": [[4.02, -0.47, -0.23], [-0.16, 4.69, -0.03], [-0.04, -0.24, 3.63]]}, {"site": "V", "mean": 7.21, "tensor": [[6.3, 0, 0], [0, 6.6, 0.07], [0, 1.81, 8.73]]}, {"site": "O1", "mean": -2.6, "tensor": [[-2.93, 0, 0.25], [0, -2.45, 0], [0.27, 0, -2.42]]}, {"site": "O2", "mean": -3.07, "tensor": [[-1.42, 0, -0.02], [0, -1.79, 0], [0.22, 0, -6.01]]}, {"site": "O3", "mean": -2.68, "tensor": [[-2.96, 0, 0.31], [0, -2.82, 0], [0.24, 0, -2.27]]}, {"site": "O4", "mean": -2.6, "tensor": [[-2.48, 1.73, -0.32], [1.65, -3.16, 0.28], [-0.46, 0.37, -2.16]]}, {"site": "O5", "mean": -2.78, "tensor": [[-2.96, 1.01, 0.1], [0.96, -2.96, -0.07], [0.39, -0.3, -2.42]]}], "infrared_active_frequencies_cm-1": [-283, 100, 108, 108, 123, 136, 149, 172, 182, 194, 210, 213, 224, 234, 236, 240, 243, 262, 266, 278, 288, 307, 313, 330, 335, 337, 339, 362, 369, 376, 384, 399, 409, 425, 434, 437, 461, 482, 486, 498, 509, 538, 568, 575, 594, 628, 667, 700, 811], "permittivity_that_each_adds": null, "other_optical_frequencies_cm-1": [113, 147, 168, 224, 235, 274, 330, 355, 388, 442, 460, 500, 560, 762], "highest_polar_longitudinal_frequency_cm-1": 825}, "ground_state": {"method": "r²SCAN", "program": "dft", "energy_above_hull_meV_per_atom": 71, "magnetic_order": "none"}, "notes_on_the_results": {"notes": ["The static permittivity is too unsure to count as a result. A vibration at Γ is imaginary, at 283i cm⁻¹, so in r²SCAN the crystal would distort, unless zero-point motion or heat holds it. The ions' response holds only at a minimum. Moving the atoms along the vibration at 283i cm⁻¹ would lower the space group to P2_1. From the electrons and the real vibrations alone, the static permittivity would be 26.2 along a, 37.9 along b and 18.2 along c, with a mean of 27.4. That leaves out a polar vibration that came out imaginary or at zero, so a real crystal's value may be far higher for a field along that vibration's dipole.", "The lowest optical vibration's kinetic energy is 77% V and 21% O, and the highest one's 99% O.", "By site, the lowest vibration's kinetic energy is 77% V and 10% O2.", "The remaining notes are on the crystal's structure and ground state.", "An estimate puts this formula's other structure higher. It rests on a stored DFT result in the DFT code's r²SCAN+rVV10, shifted by a fit to the scale of the DFT code's r²SCAN. Only the shift depends on a structure that a learned potential relaxed."]}, "run_times": {"this_property": ["r²SCAN DFPT Γ-point phonons, permittivity and Born charges with their ground state (22 atoms, 60 k-points, further k-points of its own for the field's response): 1.9 min on 16 vCPUs (AMD EPYC)."]}}